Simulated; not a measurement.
{"series": "water at one passivated site (at H107, a dangling bond on Ge, backed by two Si and one Ge) in a stack of SiO₂ on relaxed Si₀.₅Ge₀.₅(001), by the passivant", "what_changes": "the passivant", "about": "These values are gathered from the members' own records, and the series may have further members that aren't given here. A pair of members is compared in the methods that have both. The methods disagree on it if two put it in opposite orders, each by more than any stated margin, and it's otherwise too close to tell if one is within that margin. Signs are counted likewise. A percentage is null where the mean size is within the margin. Agreement between methods doesn't show that they're right.", "quantities": [{"quantity": "the barrier from the start, in eV", "methods_and_checks": [{"for": ["Cl", "F"], "about": "Plane-wave PAW DFT, with waves that fade out about a cutoff of 510 eV and end at 561, the one k-point (¼, ¼, ¼) and 0.01 eV of Gaussian smearing. A learned potential proposed each route, and r²SCAN and HSE06 each relaxed its ends and its elastic band, unless a member's note says otherwise. The other hybrids are single points on HSE06's path, and the other functionals on r²SCAN's. Each member has its own lowest route, so the partner atoms can differ, as well as what the series changes. A route has a start and an end. Each is this route's own local minimum, with the reactants or the products side by side, and their lowest form can lie well under it. A site alone was relaxed once from the clean stack's structure, with no search for lower forms. Against 10 measured activation energies of H₂'s reaction with dangling bonds and of the H's loss, with zero-point terms, HSE06 was 0.35 eV off on average (16% of their size). That missed our marks, but beat predicting no change between like cases. The others' mean misses were: HISS 0.36 eV (17%), r²SCAN 0.39 eV (18%). At the Si and Ge of a channel, its barriers counted from H₂ in the gas were on average 0.33 eV too low (21%), and its energies to free an H atom 0.48 eV too high (18%). Some of the measured barriers count from H₂ dissolved in the oxide, which could move that first error by 0.1 eV (6%) either way. Those are all in Si, SiGe, SiC or SiO₂, and no other material's, passivant's or step's energy was checked."}, {"for": ["H"], "about": "Plane-wave PAW DFT, with waves that fade out about a cutoff of 510 eV and end at 561, the one k-point (¼, ¼, ¼) and 0.01 eV of Gaussian smearing. A learned potential proposed each route, and r²SCAN and HSE06 each relaxed its ends and its elastic band, unless a member's note says otherwise. The other hybrids are single points on HSE06's path, and the other functionals on r²SCAN's. Each member has its own lowest route, so the partner atoms can differ, as well as what the series changes. A route has a start and an end. Each is this route's own local minimum, with the reactants or the products side by side, and their lowest form can lie well under it. Against 10 measured activation energies of H₂'s reaction with dangling bonds and of the H's loss, with zero-point terms, HSE06 was 0.35 eV off on average (16% of their size). That missed our marks, but beat predicting no change between like cases. The others' mean misses were: HISS 0.36 eV (17%), r²SCAN 0.39 eV (18%). At the Si and Ge of a channel, its barriers counted from H₂ in the gas were on average 0.33 eV too low (21%), and its energies to free an H atom 0.48 eV too high (18%). Some of the measured barriers count from H₂ dissolved in the oxide, which could move that first error by 0.1 eV (6%) either way. Those are all in Si, SiGe, SiC or SiO₂, and no other material's, passivant's or step's energy was checked."}], "members": [{"member": "Cl", "note": "In HSE06 the path from the end has to climb at least 0.46 eV out of a well past the top, which is more than its barrier. So no rate is given that way. In HSE06 the path passes a well of at least 0.46 eV, so it is more than one step, and only one of its tops was climbed. In r²SCAN the program warned that an end may lie above its minimum, which would make the barrier from it too low. In r²SCAN the path from the end has to climb at least 0.55 eV out of a well past the top, which is more than its barrier. So no rate is given that way. In r²SCAN the path passes a well of at least 0.55 eV, so it is more than one step, and only one of its tops was climbed.", "HSE06": 0.85, "HISS": 0.86, "r²SCAN": 0.85, "r²SCAN+rVV10": 0.85, "RPBE": 0.87}, {"member": "F", "HSE06": 1.03, "HISS": 1.13, "r²SCAN": 1.0, "r²SCAN+rVV10": 0.99, "RPBE": 0.9}, {"member": "H", "HSE06": 1.66, "HISS": 1.91, "r²SCAN": 1.53, "r²SCAN+rVV10": 1.51, "RPBE": 1.26}], "agreement": {"margin": 0.05, "all methods": {"on_each_member's_sign": {"agree": 3, "disagree": 0}, "on_each_pair's_order": {"agree": 2, "disagree": 0, "too_close_to_tell": 1}}, "HISS against HSE06": {"on_each_member's_sign": {"agree": 3, "disagree": 0}, "on_each_pair's_order": {"agree": 3, "disagree": 0}, "mean_difference": 0.12, "mean_absolute_difference_as_percent_of_the_mean_size": 10.2, "mean_absolute_difference_in_changes_between_members_as_percent_of_their_mean_size": 29.6}, "r²SCAN against HSE06": {"on_each_member's_sign": {"agree": 3, "disagree": 0}, "on_each_pair's_order": {"agree": 3, "disagree": 0}, "mean_difference": -0.0533, "mean_absolute_difference_as_percent_of_the_mean_size": 4.5, "mean_absolute_difference_in_changes_between_members_as_percent_of_their_mean_size": 16.0}, "r²SCAN+rVV10 against HSE06": {"on_each_member's_sign": {"agree": 3, "disagree": 0}, "on_each_pair's_order": {"agree": 3, "disagree": 0}, "mean_difference": -0.0633, "mean_absolute_difference_as_percent_of_the_mean_size": 5.4, "mean_absolute_difference_in_changes_between_members_as_percent_of_their_mean_size": 18.5}, "RPBE against HSE06": {"on_each_member's_sign": {"agree": 3, "disagree": 0}, "on_each_pair's_order": {"agree": 2, "disagree": 0, "too_close_to_tell": 1}, "mean_difference": -0.17, "mean_absolute_difference_as_percent_of_the_mean_size": 15.5, "mean_absolute_difference_in_changes_between_members_as_percent_of_their_mean_size": 51.9}}}, {"quantity": "the reverse barrier, in eV", "methods_and_checks": [{"for": ["Cl", "F"], "about": "Plane-wave PAW DFT, with waves that fade out about a cutoff of 510 eV and end at 561, the one k-point (¼, ¼, ¼) and 0.01 eV of Gaussian smearing. A learned potential proposed each route, and r²SCAN and HSE06 each relaxed its ends and its elastic band, unless a member's note says otherwise. The other hybrids are single points on HSE06's path, and the other functionals on r²SCAN's. Each member has its own lowest route, so the partner atoms can differ, as well as what the series changes. A route has a start and an end. Each is this route's own local minimum, with the reactants or the products side by side, and their lowest form can lie well under it. A site alone was relaxed once from the clean stack's structure, with no search for lower forms. Against 10 measured activation energies of H₂'s reaction with dangling bonds and of the H's loss, with zero-point terms, HSE06 was 0.35 eV off on average (16% of their size). That missed our marks, but beat predicting no change between like cases. The others' mean misses were: HISS 0.36 eV (17%), r²SCAN 0.39 eV (18%). At the Si and Ge of a channel, its barriers counted from H₂ in the gas were on average 0.33 eV too low (21%), and its energies to free an H atom 0.48 eV too high (18%). Some of the measured barriers count from H₂ dissolved in the oxide, which could move that first error by 0.1 eV (6%) either way. Those are all in Si, SiGe, SiC or SiO₂, and no other material's, passivant's or step's energy was checked."}, {"for": ["H"], "about": "Plane-wave PAW DFT, with waves that fade out about a cutoff of 510 eV and end at 561, the one k-point (¼, ¼, ¼) and 0.01 eV of Gaussian smearing. A learned potential proposed each route, and r²SCAN and HSE06 each relaxed its ends and its elastic band, unless a member's note says otherwise. The other hybrids are single points on HSE06's path, and the other functionals on r²SCAN's. Each member has its own lowest route, so the partner atoms can differ, as well as what the series changes. A route has a start and an end. Each is this route's own local minimum, with the reactants or the products side by side, and their lowest form can lie well under it. Against 10 measured activation energies of H₂'s reaction with dangling bonds and of the H's loss, with zero-point terms, HSE06 was 0.35 eV off on average (16% of their size). That missed our marks, but beat predicting no change between like cases. The others' mean misses were: HISS 0.36 eV (17%), r²SCAN 0.39 eV (18%). At the Si and Ge of a channel, its barriers counted from H₂ in the gas were on average 0.33 eV too low (21%), and its energies to free an H atom 0.48 eV too high (18%). Some of the measured barriers count from H₂ dissolved in the oxide, which could move that first error by 0.1 eV (6%) either way. Those are all in Si, SiGe, SiC or SiO₂, and no other material's, passivant's or step's energy was checked."}], "members": [{"member": "Cl", "note": "In HSE06 the path from the end has to climb at least 0.46 eV out of a well past the top, which is more than its barrier. So no rate is given that way. In HSE06 the path passes a well of at least 0.46 eV, so it is more than one step, and only one of its tops was climbed. In r²SCAN the program warned that an end may lie above its minimum, which would make the barrier from it too low. In r²SCAN the path from the end has to climb at least 0.55 eV out of a well past the top, which is more than its barrier. So no rate is given that way. In r²SCAN the path passes a well of at least 0.55 eV, so it is more than one step, and only one of its tops was climbed.", "HSE06": 0.09, "HISS": 0.07, "r²SCAN": 0.08, "r²SCAN+rVV10": 0.08, "RPBE": 0.09}, {"member": "F", "HSE06": 0.85, "HISS": 0.96, "r²SCAN": 0.8, "r²SCAN+rVV10": 0.79, "RPBE": 0.66}, {"member": "H", "HSE06": 1.16, "HISS": 1.37, "r²SCAN": 1.13, "r²SCAN+rVV10": 1.11, "RPBE": 0.87}], "agreement": {"margin": 0.05, "all methods": {"on_each_member's_sign": {"agree": 3, "disagree": 0}, "on_each_pair's_order": {"agree": 3, "disagree": 0}}, "HISS against HSE06": {"on_each_member's_sign": {"agree": 3, "disagree": 0}, "on_each_pair's_order": {"agree": 3, "disagree": 0}, "mean_difference": 0.1, "mean_absolute_difference_as_percent_of_the_mean_size": 16.2, "mean_absolute_difference_in_changes_between_members_as_percent_of_their_mean_size": 21.5}, "r²SCAN against HSE06": {"on_each_member's_sign": {"agree": 3, "disagree": 0}, "on_each_pair's_order": {"agree": 3, "disagree": 0}, "mean_difference": -0.03, "mean_absolute_difference_as_percent_of_the_mean_size": 4.3, "mean_absolute_difference_in_changes_between_members_as_percent_of_their_mean_size": 3.7}, "r²SCAN+rVV10 against HSE06": {"on_each_member's_sign": {"agree": 3, "disagree": 0}, "on_each_pair's_order": {"agree": 3, "disagree": 0}, "mean_difference": -0.04, "mean_absolute_difference_as_percent_of_the_mean_size": 5.7, "mean_absolute_difference_in_changes_between_members_as_percent_of_their_mean_size": 4.7}, "RPBE against HSE06": {"on_each_member's_sign": {"agree": 3, "disagree": 0}, "on_each_pair's_order": {"agree": 3, "disagree": 0}, "mean_difference": -0.16, "mean_absolute_difference_as_percent_of_the_mean_size": 22.9, "mean_absolute_difference_in_changes_between_members_as_percent_of_their_mean_size": 27.1}}}, {"quantity": "the reaction energy, in eV", "methods_and_checks": [{"for": ["Cl", "F"], "about": "Plane-wave PAW DFT, with waves that fade out about a cutoff of 510 eV and end at 561, the one k-point (¼, ¼, ¼) and 0.01 eV of Gaussian smearing. A learned potential proposed each route, and r²SCAN and HSE06 each relaxed its ends and its elastic band, unless a member's note says otherwise. The other hybrids are single points on HSE06's path, and the other functionals on r²SCAN's. Each member has its own lowest route, so the partner atoms can differ, as well as what the series changes. A route has a start and an end. Each is this route's own local minimum, with the reactants or the products side by side, and their lowest form can lie well under it. A site alone was relaxed once from the clean stack's structure, with no search for lower forms. Against 10 measured activation energies of H₂'s reaction with dangling bonds and of the H's loss, with zero-point terms, HSE06 was 0.35 eV off on average (16% of their size). That missed our marks, but beat predicting no change between like cases. The others' mean misses were: HISS 0.36 eV (17%), r²SCAN 0.39 eV (18%). At the Si and Ge of a channel, its barriers counted from H₂ in the gas were on average 0.33 eV too low (21%), and its energies to free an H atom 0.48 eV too high (18%). Some of the measured barriers count from H₂ dissolved in the oxide, which could move that first error by 0.1 eV (6%) either way. Those are all in Si, SiGe, SiC or SiO₂, and no other material's, passivant's or step's energy was checked."}, {"for": ["H"], "about": "Plane-wave PAW DFT, with waves that fade out about a cutoff of 510 eV and end at 561, the one k-point (¼, ¼, ¼) and 0.01 eV of Gaussian smearing. A learned potential proposed each route, and r²SCAN and HSE06 each relaxed its ends and its elastic band, unless a member's note says otherwise. The other hybrids are single points on HSE06's path, and the other functionals on r²SCAN's. Each member has its own lowest route, so the partner atoms can differ, as well as what the series changes. A route has a start and an end. Each is this route's own local minimum, with the reactants or the products side by side, and their lowest form can lie well under it. Against 10 measured activation energies of H₂'s reaction with dangling bonds and of the H's loss, with zero-point terms, HSE06 was 0.35 eV off on average (16% of their size). That missed our marks, but beat predicting no change between like cases. The others' mean misses were: HISS 0.36 eV (17%), r²SCAN 0.39 eV (18%). At the Si and Ge of a channel, its barriers counted from H₂ in the gas were on average 0.33 eV too low (21%), and its energies to free an H atom 0.48 eV too high (18%). Some of the measured barriers count from H₂ dissolved in the oxide, which could move that first error by 0.1 eV (6%) either way. Those are all in Si, SiGe, SiC or SiO₂, and no other material's, passivant's or step's energy was checked."}], "members": [{"member": "Cl", "note": "In HSE06 the path from the end has to climb at least 0.46 eV out of a well past the top, which is more than its barrier. So no rate is given that way. In HSE06 the path passes a well of at least 0.46 eV, so it is more than one step, and only one of its tops was climbed. In r²SCAN the program warned that an end may lie above its minimum, which would make the barrier from it too low. In r²SCAN the path from the end has to climb at least 0.55 eV out of a well past the top, which is more than its barrier. So no rate is given that way. In r²SCAN the path passes a well of at least 0.55 eV, so it is more than one step, and only one of its tops was climbed.", "HSE06": 0.76, "HISS": 0.8, "r²SCAN": 0.77, "r²SCAN+rVV10": 0.77, "RPBE": 0.79}, {"member": "F", "HSE06": 0.18, "HISS": 0.17, "r²SCAN": 0.2, "r²SCAN+rVV10": 0.2, "RPBE": 0.25}, {"member": "H", "HSE06": 0.5, "HISS": 0.54, "r²SCAN": 0.4, "r²SCAN+rVV10": 0.4, "RPBE": 0.39}], "agreement": {"margin": 0.05, "all methods": {"on_each_member's_sign": {"agree": 3, "disagree": 0}, "on_each_pair's_order": {"agree": 3, "disagree": 0}}, "HISS against HSE06": {"on_each_member's_sign": {"agree": 3, "disagree": 0}, "on_each_pair's_order": {"agree": 3, "disagree": 0}, "mean_difference": 0.0233, "mean_absolute_difference_as_percent_of_the_mean_size": 6.3, "mean_absolute_difference_in_changes_between_members_as_percent_of_their_mean_size": 8.6}, "r²SCAN against HSE06": {"on_each_member's_sign": {"agree": 3, "disagree": 0}, "on_each_pair's_order": {"agree": 3, "disagree": 0}, "mean_difference": -0.0233, "mean_absolute_difference_as_percent_of_the_mean_size": 9.0, "mean_absolute_difference_in_changes_between_members_as_percent_of_their_mean_size": 20.7}, "r²SCAN+rVV10 against HSE06": {"on_each_member's_sign": {"agree": 3, "disagree": 0}, "on_each_pair's_order": {"agree": 3, "disagree": 0}, "mean_difference": -0.0233, "mean_absolute_difference_as_percent_of_the_mean_size": 9.0, "mean_absolute_difference_in_changes_between_members_as_percent_of_their_mean_size": 20.7}, "RPBE against HSE06": {"on_each_member's_sign": {"agree": 3, "disagree": 0}, "on_each_pair's_order": {"agree": 3, "disagree": 0}, "mean_difference": -0.00333, "mean_absolute_difference_as_percent_of_the_mean_size": 14.6, "mean_absolute_difference_in_changes_between_members_as_percent_of_their_mean_size": 31.0}}}, {"quantity": "the top's height over the separated reactants, with the site neutral, any molecule in the gas and any carrier at the band edge of Si₀.₅Ge₀.₅, in eV", "methods_and_checks": [{"for": ["Cl", "F"], "about": "Plane-wave PAW DFT, with waves that fade out about a cutoff of 510 eV and end at 561, the one k-point (¼, ¼, ¼) and 0.01 eV of Gaussian smearing. A learned potential proposed each route, and r²SCAN and HSE06 each relaxed its ends and its elastic band, unless a member's note says otherwise. The other hybrids are single points on HSE06's path, and the other functionals on r²SCAN's. Each member has its own lowest route, so the partner atoms can differ, as well as what the series changes. A route has a start and an end. Each is this route's own local minimum, with the reactants or the products side by side, and their lowest form can lie well under it. A site alone was relaxed once from the clean stack's structure, with no search for lower forms. Against 10 measured activation energies of H₂'s reaction with dangling bonds and of the H's loss, with zero-point terms, HSE06 was 0.35 eV off on average (16% of their size). That missed our marks, but beat predicting no change between like cases. The others' mean misses were: HISS 0.36 eV (17%), r²SCAN 0.39 eV (18%). At the Si and Ge of a channel, its barriers counted from H₂ in the gas were on average 0.33 eV too low (21%), and its energies to free an H atom 0.48 eV too high (18%). Some of the measured barriers count from H₂ dissolved in the oxide, which could move that first error by 0.1 eV (6%) either way. Those are all in Si, SiGe, SiC or SiO₂, and no other material's, passivant's or step's energy was checked."}, {"for": ["H"], "about": "Plane-wave PAW DFT, with waves that fade out about a cutoff of 510 eV and end at 561, the one k-point (¼, ¼, ¼) and 0.01 eV of Gaussian smearing. A learned potential proposed each route, and r²SCAN and HSE06 each relaxed its ends and its elastic band, unless a member's note says otherwise. The other hybrids are single points on HSE06's path, and the other functionals on r²SCAN's. Each member has its own lowest route, so the partner atoms can differ, as well as what the series changes. A route has a start and an end. Each is this route's own local minimum, with the reactants or the products side by side, and their lowest form can lie well under it. Against 10 measured activation energies of H₂'s reaction with dangling bonds and of the H's loss, with zero-point terms, HSE06 was 0.35 eV off on average (16% of their size). That missed our marks, but beat predicting no change between like cases. The others' mean misses were: HISS 0.36 eV (17%), r²SCAN 0.39 eV (18%). At the Si and Ge of a channel, its barriers counted from H₂ in the gas were on average 0.33 eV too low (21%), and its energies to free an H atom 0.48 eV too high (18%). Some of the measured barriers count from H₂ dissolved in the oxide, which could move that first error by 0.1 eV (6%) either way. Those are all in Si, SiGe, SiC or SiO₂, and no other material's, passivant's or step's energy was checked."}], "members": [{"member": "Cl", "note": "In HSE06 the path from the end has to climb at least 0.46 eV out of a well past the top, which is more than its barrier. So no rate is given that way. In HSE06 the path passes a well of at least 0.46 eV, so it is more than one step, and only one of its tops was climbed. In r²SCAN the program warned that an end may lie above its minimum, which would make the barrier from it too low. In r²SCAN the path from the end has to climb at least 0.55 eV out of a well past the top, which is more than its barrier. So no rate is given that way. In r²SCAN the path passes a well of at least 0.55 eV, so it is more than one step, and only one of its tops was climbed.", "HSE06": 1.16, "HISS": 1.08, "r²SCAN": 0.89, "r²SCAN+rVV10": 0.67, "RPBE": 1.68}, {"member": "F", "HSE06": 1.03, "HISS": 1.07, "r²SCAN": 0.77, "r²SCAN+rVV10": 0.54, "RPBE": 1.38}, {"member": "H", "HSE06": 1.84, "HISS": 2.02, "r²SCAN": 1.48, "r²SCAN+rVV10": 1.24, "RPBE": 1.89}], "agreement": {"margin": 0.05, "all methods": {"on_each_member's_sign": {"agree": 3, "disagree": 0}, "on_each_pair's_order": {"agree": 2, "disagree": 0, "too_close_to_tell": 1}}, "HISS against HSE06": {"on_each_member's_sign": {"agree": 3, "disagree": 0}, "on_each_pair's_order": {"agree": 2, "disagree": 0, "too_close_to_tell": 1}, "mean_difference": 0.0467, "mean_absolute_difference_as_percent_of_the_mean_size": 7.4, "mean_absolute_difference_in_changes_between_members_as_percent_of_their_mean_size": 32.1}, "r²SCAN against HSE06": {"on_each_member's_sign": {"agree": 3, "disagree": 0}, "on_each_pair's_order": {"agree": 3, "disagree": 0}, "mean_difference": -0.297, "mean_absolute_difference_as_percent_of_the_mean_size": 22.1, "mean_absolute_difference_in_changes_between_members_as_percent_of_their_mean_size": 12.3}, "r²SCAN+rVV10 against HSE06": {"on_each_member's_sign": {"agree": 3, "disagree": 0}, "on_each_pair's_order": {"agree": 3, "disagree": 0}, "mean_difference": -0.527, "mean_absolute_difference_as_percent_of_the_mean_size": 39.2, "mean_absolute_difference_in_changes_between_members_as_percent_of_their_mean_size": 13.6}, "RPBE against HSE06": {"on_each_member's_sign": {"agree": 3, "disagree": 0}, "on_each_pair's_order": {"agree": 3, "disagree": 0}, "mean_difference": 0.307, "mean_absolute_difference_as_percent_of_the_mean_size": 22.8, "mean_absolute_difference_in_changes_between_members_as_percent_of_their_mean_size": 58.0}}}]}